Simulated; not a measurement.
{"series": "Capture at the levels of Ir_i in zinc-blende GaAs", "what_changes": "the charge", "about": "These values are gathered from the members' own records, and the series may have further members that aren't given here. A pair of members is compared in the methods that have both. The methods disagree on it if two put it in opposite orders, each by more than any stated margin, and it's otherwise too close to tell if one is within that margin. Signs are counted likewise. A percentage is null where the mean size is within the margin. Agreement between methods doesn't show that they're right.", "quantities": [{"quantity": "the level above the valence band, in eV", "methods_and_checks": ["DFT, in supercells of 120 to 224 sites, with the screened hybrid HSE06, r²SCAN with 1/ε∞ of exact exchange (DD-r²SCAN), the middle-range hybrid HISS and plain r²SCAN. Each has its own band edges and its own curves, along the line between the two charges' minima. A small v is a vacancy. HSE06's levels passed their lab check, missing 55 measured ones, mostly in Si, Ge and GaN, by 0.13 eV on average (10% of the gap), while HISS's and r²SCAN's failed it. HSE06's differences within a host missed by 0.14 eV, nearly their own mean size, its only three in oxides were about 0.4 eV too shallow, and no gate oxide or silicon nitride was checked."], "members": [{"member": "(+2/+1)", "note": "Its own record has further notes. In Ir_i(+2) the added Ir has taken a site of Ga, and the atom between the sites is the Ga that it ousted. In Ir_i(+1) the added Ir has taken a site of Ga, and the atom between the sites is the Ga that it ousted."}, {"member": "(+1/0)", "note": "Its own record has further notes.", "HSE06": 0.39, "DD-r²SCAN": 0.37, "HISS": 0.52, "r²SCAN": 0.21}, {"member": "(0/-1)", "note": "Its own record has further notes.", "HSE06": 1.05, "DD-r²SCAN": 1.06, "HISS": 1.31, "r²SCAN": 0.83}]}, {"quantity": "the mean of the two charges' relaxation energies, in eV", "methods_and_checks": ["DFT, in supercells of 120 to 224 sites, with the screened hybrid HSE06, r²SCAN with 1/ε∞ of exact exchange (DD-r²SCAN), the middle-range hybrid HISS and plain r²SCAN. Each has its own band edges and its own curves, along the line between the two charges' minima. A small v is a vacancy. These missed their lab check: 20 in HSE06, mostly in GaN, were too large by 0.17 eV on average (53% of their mean), as an offset and not a factor, though changes within a host were good to 28%."], "members": [{"member": "(+2/+1)", "note": "Its own record has further notes. In Ir_i(+2) the added Ir has taken a site of Ga, and the atom between the sites is the Ga that it ousted. In Ir_i(+1) the added Ir has taken a site of Ga, and the atom between the sites is the Ga that it ousted."}, {"member": "(+1/0)", "note": "Its own record has further notes. r²SCAN's rests on an extended curve."}, {"member": "(0/-1)", "note": "Its own record has further notes."}]}, {"quantity": "the classical barrier to capturing an electron, in eV, where the level is in the gap and the curves give one under 2.5", "methods_and_checks": ["DFT, in supercells of 120 to 224 sites, with the screened hybrid HSE06, r²SCAN with 1/ε∞ of exact exchange (DD-r²SCAN), the middle-range hybrid HISS and plain r²SCAN. Each has its own band edges and its own curves, along the line between the two charges' minima. A small v is a vacancy. These missed their lab check: half of 16 in HSE06 were 0.12 to 2.3 eV where the measured activation energy is under 0.09, so a high one doesn't show that the real capture is slow."], "members": [{"member": "(+2/+1)", "note": "Its own record has further notes. In Ir_i(+2) the added Ir has taken a site of Ga, and the atom between the sites is the Ga that it ousted. In Ir_i(+1) the added Ir has taken a site of Ga, and the atom between the sites is the Ga that it ousted."}, {"member": "(+1/0)", "note": "Its own record has further notes. HSE06's is not found, as the level stops moving."}, {"member": "(0/-1)", "note": "Its own record has further notes.", "HSE06": 0.0, "DD-r²SCAN": 0.0, "r²SCAN": 0.03}]}, {"quantity": "the classical barrier to capturing a hole, in eV, where the level is in the gap and the curves give one under 2.5", "methods_and_checks": ["DFT, in supercells of 120 to 224 sites, with the screened hybrid HSE06, r²SCAN with 1/ε∞ of exact exchange (DD-r²SCAN), the middle-range hybrid HISS and plain r²SCAN. Each has its own band edges and its own curves, along the line between the two charges' minima. A small v is a vacancy. These missed their lab check: half of 16 in HSE06 were 0.12 to 2.3 eV where the measured activation energy is under 0.09, so a high one doesn't show that the real capture is slow."], "members": [{"member": "(+2/+1)", "note": "Its own record has further notes. In Ir_i(+2) the added Ir has taken a site of Ga, and the atom between the sites is the Ga that it ousted. In Ir_i(+1) the added Ir has taken a site of Ga, and the atom between the sites is the Ga that it ousted. HSE06's, DD-r²SCAN's, HISS's and r²SCAN's rest on an extended curve.", "HISS": 0.0, "r²SCAN": 0.0}, {"member": "(+1/0)", "note": "Its own record has further notes. HSE06's, DD-r²SCAN's, HISS's and r²SCAN's rest on an extended curve.", "HISS": 0.03, "r²SCAN": 0.0}, {"member": "(0/-1)", "note": "Its own record has further notes. HSE06's is not found, as the level stops moving."}]}]}